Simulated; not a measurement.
{"formula": "Ag2TiF6", "space_group": "P4_2/mnm", "property": "Bader charges", "method": {"name": "r²SCAN, with Bader's analysis of the density", "program": "our DFT code", "known_error": "In our tests on over 100 crystals, our DFT code's and VASP's mean charges of an element differed by 0.01 e in the median, and by about 0.3 e at most, in perchlorates, where our DFT code's match a calculation with all the electrons."}, "notes": ["A Bader charge is not an oxidation state: in a salt it's usually smaller, and in an alloy it also counts how the atoms share the space.", "Our own script averages the atoms' charges, and gives any maximum of the density on a bond between two like atoms of a non-metal or metalloid to those atoms.", "The remaining notes are on the crystal's structure and ground state.", "r²SCAN puts Cu's and Ag's filled d levels too high, so such a compound's gap is typically 1 to 2 eV too narrow, and can close."], "structure": {"cell": {"a": 5.188, "c": 10.321}, "sites": [["Ag", "4e", 0, 0, 0.3406], ["Ti", "2a", 0, 0, 0], ["F", "4f", 0.2548, 0.2548, 0], ["F", "8j", 0.3226, 0.3226, 0.3683]], "relaxed_in": "r²SCAN", "starting_structure": "a calculated one from the Alexandria database"}, "values": {"mean_charges_e": {"Ag": 0.85, "Ti": 2.53, "F": -0.7}, "mean_basin_volumes_Å3": {"Ag": 20.4, "Ti": 6.5, "F": 15.0}}, "ground_state": {"method": "r²SCAN", "program": "our DFT code", "energy_above_hull_meV_per_atom": 11, "magnetic_order": "none"}, "notes_on_the_results": {"notes": ["The remaining notes are on the crystal's structure and ground state.", "The crystal lies 11 meV per atom above another structure of this formula, one built by analogy with a form of Li₂HfF₆, in space group P-31m."]}, "run_times": {"this_property": ["Our DFT code, r²SCAN single point with Bader charges (18 atoms, 150 k-points): 20 s on 4 vCPUs (AMD EPYC)."]}}